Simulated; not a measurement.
{"formula": "In2WO6", "space_group": "P2_12_12_1", "property": "orbital make-up of the electronic states", "method": {"name": "r²SCAN, with Löwdin's projections of the states", "program": "our DFT code", "known_error": "In our tests on 61 crystals, our DFT code and VASP agreed within 0.05 eV on a centre and 1 point on a share nine times in ten, but another choice of orbitals often changes a share by 10 to 60% of itself, and typically moves a centre by 0.1 eV, or by 0.3 for an early metal's d and 0.7 for a metal's p."}, "notes": ["Our DFT code projects the states on free atoms' orbitals, made orthogonal by Löwdin's method, and our own script averages over energy, so counts and shares are approximate.", "A shell's centre is the mean energy of the middle 80% of its filled states, over all its element's atoms, and its marks are the means around their 10% and 90% points. Its count includes its share of the bonds, so a formally empty shell has one too.", "What a shell has below the lowest energy that is counted, as in the 2s bands of N, O and F, is left out, so its count can be short.", "Energies are from the valence-band top, and states are counted down to −12 eV, or −17 for In 5s. A shell may have gaps between its marks, so its centre is a mean and needn't be a level. Weight in a distant band can pull a mark far out, and the centre too.", "The shares of the highest filled and the lowest empty state are means over any states that are degenerate with them. Those within 0.3 eV can differ, since a flatter band nearby can outweigh that state.", "The rest of the states lies in shells that aren't named, such as most elements' outer s, or in no orbital, as between the atoms. Most metals' empty p shells aren't projected on, so their neighbours' counts and shares take in part of that weight.", "These states are calculated without spin–orbit coupling, which would split In 5p and W 5d.", "The remaining notes are on the crystal's structure and ground state.", "In a wide-gap oxide of Ti, V, Nb, Ta, Mo or W, the gap in r²SCAN is typically 0 to 15% below the measured edge of absorption, by our tests."], "values": {"filled_shells": {"In 5s": {"electrons_per_atom": 0.5, "centre_eV": -4.82, "lower_mark_eV": -6.0, "upper_mark_eV": -2.1}, "In 5p": {"electrons_per_atom": 0.7, "centre_eV": -3.26, "lower_mark_eV": -5.0, "upper_mark_eV": -1.2}, "W 5d": {"electrons_per_atom": 3.0, "centre_eV": -4.07, "lower_mark_eV": -5.6, "upper_mark_eV": -1.9}, "O 2p": {"electrons_per_atom": 4.9, "centre_eV": -2.12, "lower_mark_eV": -4.9, "upper_mark_eV": -0.3}}, "shares_within_0.3_eV_of_the_valence_band_top_percent": {"O 2p": 97, "the rest": 2}, "shares_within_0.3_eV_of_the_conduction_band_bottom_percent": {"W 5d": 57, "O 2p": 20, "In 5s": 16, "In 5p": 3, "the rest": 4}, "shares_of_the_highest_filled_state_percent": {"O 2p": 98, "the rest": 2}, "shares_of_the_lowest_empty_state_percent": {"W 5d": 55, "O 2p": 18, "In 5s": 17, "In 5p": 4, "the rest": 6}}, "structure": {"cell": {"a": 4.828, "b": 8.878, "c": 10.363}, "sites": [["In", "4a", -0.0041, 0.1851, 0.3491], ["In", "4a", 0.0015, 0.6425, 0.5953], ["W", "4a", 0.001, 0.5048, 0.873], ["O", "4a", 0.2216, 0.8436, 0.5556], ["O", "4a", 0.2212, 0.9917, 0.7809], ["O", "4a", 0.2121, 0.5196, 0.0308], ["O", "4a", 0.2293, 0.6432, 0.784], ["O", "4a", 0.2243, 0.1534, 0.5491], ["O", "4a", 0.2684, 0.6629, 0.3168]], "relaxed_in": "r²SCAN", "starting_structure": "a calculated one from the Materials Project"}, "ground_state": {"method": "r²SCAN", "program": "our DFT code", "energy_above_hull_meV_per_atom": 15, "magnetic_order": "none"}, "notes_on_the_results": {"notes": ["The remaining notes are on the crystal's structure and ground state.", "The crystal lies 15 meV per atom above another structure of this formula, one built by analogy with a form of Fe₂WO₆, in space group Pbcn."]}, "run_times": {"this_property": ["Our DFT code, r²SCAN single point with density of states (36 atoms, 45 k-points, 504-point k-mesh for the density of states): 2.7 min on 16 vCPUs (AMD EPYC)."]}}